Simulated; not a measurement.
{"formula": "YbY2S4", "space_group": "I-42d", "property": "relaxed structure and formation energy", "method": {"name": "r²SCAN", "program": "dft", "known_error": "On compounds other than oxides and halides in our tests, it missed measured formation enthalpies by 0.06 eV per atom and volumes by 1.6% on average. Its competing phases and elements may have used any of our builds. Put on one zero, their energies agreed within 0.13 meV per atom in nine of ten, but about one magnetic run in fifty ended in another state."}, "notes": ["A learned potential took the relaxation's first steps, and DFT finished it. No distortion of lower symmetry was looked for, except any that an order of spins or orbitals brings, so the crystal may be unstable against one.", "The values with spin–orbit coupling rest on a further run, with no atom moved. All the others leave it out.", "The hull is built from a list of measured and predicted phases of these elements, in the same method. Most of those were relaxed by a learned potential and then loosely by DFT, which in a few left the potential's cell as it was.", "In our tests the cohesive energies of 22 transition metals missed by 0.4 eV per atom on average, and a compound carries its elements' errors in proportion.", "The formation energy is relative to fcc Yb, hcp Y (ferromagnetic in r²SCAN, unlike the real metal; the moments lower that metal by about 40 meV per Y atom) and orthorhombic S₈.", "The relaxed crystal is itself among the listed phases, one from the Materials Project.", "r²SCAN binds trivalent Yb too weakly, by about 0.6 eV for each Yb atom beyond its usual error, and divalent YbCl₂ by 0.4, in our tests against measurement.", "Its two gaps alone don't show whether spin–orbit coupling has inverted the bands.", "With spin–orbit coupling a gap in r²SCAN is usually too narrow, unless the bands are inverted, so it needn't be nearer the real one than the gap without."], "caution": "Some of these results are doubtful; see the notes after them.", "values": {"formation_energy_eV_per_atom": -2.39, "energy_above_hull_meV_per_atom": 34, "cohesive_energy_eV_per_atom": 5.54, "band_gap_eV": 0.37, "gap_is_direct": true, "least_direct_gap_eV": 0.37, "density_g_per_cm3": 5.48, "volume_Å3_per_atom": 20.74, "magnetic_order": "none", "formation_energy_with_spin_orbit_eV_per_atom": -2.383, "band_gap_with_spin_orbit_eV": 0.08, "least_direct_gap_with_spin_orbit_eV": 0.08, "dimensions_of_bonding": 3, "is_polar": false, "nearest_neighbours_Å": {"Y–S": 2.74, "Yb–S": 2.78}, "neighbours": {"Yb": "8 S (4 at 2.78 and 4 at 3.03 Å)", "Y": "8 S at 2.74 to 3.02 Å", "S": "4 Y at 2.74 to 3.02 Å and 2 Yb at 2.78 and 3.03 Å"}, "shortest_distances_of_other_pairs_Å": {"Yb–Y": 3.89, "Y–Y": 3.91}, "lowest_mixture_of_other_formulas": [{"formula": "Y2S3", "space_group": "Ia-3", "share_of_atoms": 0.714, "formation_energy_eV_per_atom": -2.408, "structure_is_by_analogy": true}, {"formula": "YbS", "space_group": "Fm-3m", "share_of_atoms": 0.286, "formation_energy_eV_per_atom": -2.462, "structure_is_from": "the Materials Project"}], "energy_above_that_mixture_meV_per_atom": 34}, "structure": {"cell": {"a": 8.348, "c": 8.332}, "sites": [["Yb", "4a", 0, 0, 0], ["Y", "8d", 0.3727, 0.25, 0.125], ["S", "16e", 0.0703, 0.1802, 0.3083]], "relaxed_in": "r²SCAN", "before_relaxation": {"source": "a calculated one from the Alexandria database", "space_group": "I-42d", "cell": {"a": 8.37, "c": 8.358}, "sites": [["Yb", "4a", 0, 0, 0], ["Y", "8d", 0.3731, 0.25, 0.125], ["S", "16e", 0.0716, 0.1787, 0.308]]}}, "notes_on_the_results": {"notes": ["With a gap as narrow as this crystal's, r²SCAN can put the wrong valley lowest, as it does in Ge.", "Through its 8 S, Yb shares faces with 8 Y, edges with 4 Yb, and corners with 8 Y. Through its 8 S, Y shares faces with 4 Yb and 4 Y, edges with 4 Y, and corners with 4 Yb and 4 Y.", "Another structure of this formula, one built by analogy in space group Pnma, lies 32 meV per atom below the crystal. That structure has a formation energy of −2.422 eV per atom and 23.3 Å³ per atom, and is listed with 28 atoms in its primitive cell. On its own mesh of k-points, that structure's gap is zero in r²SCAN.", "The Y₂S₃ in the mixture lies 9 meV per atom below a measured form, which is in space group P2_1/m (COD 4030479).", "No moments survive from a start with parallel spins.", "The band gap is direct, at Γ. The valence bands are as high at the zone-boundary point k = (1, 0, 0), to within 0.01 eV. r²SCAN puts ytterbium's filled 4f states too high, so the real gap may be much wider than r²SCAN's. Here k is in the reciprocal axes of the conventional cell."]}, "run_times": {"relaxation_and_ground_state": ["The learned potential PET-MAD, first guess at the structure, which DFT may not use (14 atoms): 11 s on 4 vCPUs (AMD EPYC).", "r²SCAN single point, 5 runs (14 atoms): from 13 s (45 k-points, light settings) to 31 s (6×6×6 k-mesh) on 4 vCPUs (Intel Xeon), summing to 1.7 min.", "r²SCAN relaxation (14 atoms, 4×4×4 k-mesh, 6 steps): 28 s on 4 vCPUs (Intel Xeon).", "r²SCAN single point (14 atoms, 45 k-points, spin-polarised, light settings): 39 s on 4 vCPUs (Intel Xeon).", "r²SCAN single point with band energies (14 atoms, 72 k-points, bands at 60 k-points): 10 s on 16 vCPUs (Intel Xeon).", "r²SCAN single point with band energies (14 atoms, 72 k-points, bands at 6 k-points): 15 s on 4 vCPUs (Intel Xeon).", "r²SCAN+SOC single point with band energies, 2 runs (14 atoms, 45 k-points): 16 s (bands at 9 k-points) and 24 s (with a search for the band edges over many further k-points) on 16 vCPUs (Intel Xeon).", "Together these used 26 vCPU-minutes."]}}